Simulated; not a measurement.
{"formula": "C22H28F2O9", "space_group": "C2", "property": "effective masses", "method": {"name": "r²SCAN+rVV10 without spin–orbit coupling or phonons, as the bare bands' conductivity masses, averaged over each edge's carriers at 300 K", "program": "The DFT code and BoltzTraP2 26.3.1"}, "notes": ["A carrier's mass is the harmonic mean over directions.", "The distance to the next band is the least at one k-point, among the states within 0.1 eV of the edge.", "A density-of-states mass gives the effective density of states at 300 K, and can lie under the conductivity mass where a band isn't parabolic.", "Values are capped at 50 mₑ. A heavier mass is only rough, and the interpolation's noise can make it far too light.", "Coordinates of k are in the reciprocal axes of the conventional cell.", "The remaining notes are on the crystal's structure and ground state.", "In a crystal of molecules, the gap in r²SCAN+rVV10 was typically 35 to 45% narrower than by G₀W₀ in our tests."], "caution": "Some of these results are doubtful; see the notes after them.", "values": {"electron_mass_mₑ": 2.6, "electron_masses_by_direction_mₑ": {"along b": 0.86, "at 2° from a": "over 50", "at 2° from the normal to the ab plane": "over 50"}, "electron_density_of_states_mass_mₑ": 6.1, "effective_density_of_conduction_states_at_300_K_per_cm3": 3.8e+20, "conduction_bottom_at": "zone-boundary point k = (1, 0, −0.5)", "distance_to_the_next_conduction_band_eV": 0.21, "hole_mass_mₑ": 8.5, "hole_masses_by_direction_mₑ": {"at 5° from c": 4.1, "at 5° from the normal to the bc plane": 16, "along b": 20}, "hole_density_of_states_mass_mₑ": 5.9, "effective_density_of_valence_states_at_300_K_per_cm3": 3.6e+20, "valence_top_at": "zone-boundary point k = (1, 0, −0.5)", "distance_to_the_next_valence_band_eV": 0.0}, "structure": {"cell": {"a": 29.071, "b": 5.222, "c": 7.194, "beta": 95.2}, "sites": [["C", "4c", 0.0561, 0.0266, 0.7431], ["C", "4c", 0.0809, 1, 0.5659], ["C", "4c", 0.0965, 0.0697, 0.891], ["C", "4c", 0.1109, 0.8306, 1.0023], ["C", "4c", 0.1196, 0.197, 0.6033], ["C", "4c", 0.1574, 0.1755, 0.4768], ["C", "4c", 0.1592, 0.3526, 0.3325], ["C", "4c", 0.1893, 0.9749, 0.4923], ["C", "4c", 0.1924, 0.3348, 0.206], ["C", "4c", 0.2231, 0.9551, 0.368], ["C", "4c", 0.224, 0.1371, 0.2285], ["H", "4c", 0.0023, 0.1929, 0.3421], ["H", "4c", 0.0098, 0.418, 0.9014], ["H", "4c", 0.0358, 0.8564, 0.7713], ["H", "4c", 0.0509, 0.683, 0.0732], ["H", "4c", 0.0638, 0.9518, 0.2977], ["H", "4c", 0.0879, 0.2208, 0.9883], ["H", "4c", 0.0966, 0.8089, 0.5616], ["H", "4c", 0.1038, 0.3881, 0.5877], ["H", "4c", 0.1155, 0.6687, 0.9082], ["H", "4c", 0.1341, 0.5069, 0.3184], ["H", "4c", 0.1441, 0.8678, 0.0814], ["H", "4c", 0.1883, 0.8361, 0.6041], ["H", "4c", 0.1944, 0.4703, 0.0935], ["H", "4c", 0.2485, 0.8033, 0.3788], ["O", "2a", 0, 0.5335, 0], ["O", "4c", 0.0269, 0.2461, 0.7282], ["O", "4c", 0.0519, 0.0458, 0.4032], ["O", "4c", 0.0788, 0.7674, 0.1331], ["O", "4c", 0.1354, 0.1494, 0.7939], ["F", "4c", 0.2424, 0.6226, 0.8887]], "relaxed_in": "r²SCAN+rVV10", "starting_structure": "a measured one from the Crystallography Open Database"}, "ground_state": {"method": "r²SCAN+rVV10", "program": "dft", "energy_above_hull_meV_per_atom": 217, "magnetic_order": "none"}, "notes_on_the_results": {"notes": ["Electrons, whose edge lies at the zone-boundary point k = (1, 0, −0.5): 0.86 mₑ along b, 810 at 2° from a and 6400 at 2° from the normal to the ab plane, with a harmonic mean of 2.58. Their density-of-states mass, with all bands and valleys, is 6.14 mₑ. At the edge's own wavevector, the next band lies 0.27 eV higher. Among the states within 0.1 eV of the edge, that vertical distance falls to about 0.21 eV."], "on_the_method": {"known_error": "We have no test on crystals of molecules or on bands as narrow as its holes', whose masses depend strongly on the functional, and whose real carriers often hop as small polarons."}}, "run_times": {"this_property": ["r²SCAN+rVV10 single point with band energies, 5 runs (61 atoms, 25 k-points): from 19 s (bands at 1 k-point) to 2.1 min (bands at 320 k-points) on 16 vCPUs (Intel Xeon), summing to 5.4 min.", "BoltzTraP2, band interpolation and Boltzmann transport (61 atoms, 4 bands, 178 irreducible k-points): 2 s on 4 vCPUs (Intel Xeon).", "Together these used 86 vCPU-minutes."]}}